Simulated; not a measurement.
{"film": "borophosphosilicate glass with three B and two P to 14 Si", "gas": "Ne", "method": "Plane-wave PAW DFT in VASP 6.6.1, at Γ, in fixed periodic cells with one neutral molecule or atom of the gas. The learned potential PET-MAD-S 1.6, with D3, proposed the sites and paths, and chose the optimiser's steps. Any structure here was then relaxed on r²SCAN+rVV10's own forces, with a cutoff of 400 eV and VASP's standard PAW datasets for most non-metals. Those settings also gave the vibrations, and leave multiple bonds such as N₂'s about 1% too long. Energies are single points at those structures, with more accurate datasets and a cutoff of 600 eV, in r²SCAN+rVV10, rev-vdW-DF2, PBE0-D3(BJ) and r²SCAN. The last lacks long-range dispersion, and any of them may prefer another site or path than the first's. Spin is assumed to be absent. Energies have no zero-point or thermal term, unless they say so.", "cells": "The film is modelled by 5 periodic cells, with no surface, which were chosen from 12 for a low energy and a wide gap. Each was built from chosen groups, with no dangling bond, by Wooten, Winer and Weaire's bond switching on our own rough springs, at a chosen 2.18 g/cm³, so its chemistry is assumed, and a deposited film has more defects. The learned potential PET-MAD-S 1.6 then relaxed each, with or without a brief anneal, and kept whichever of 40 or more local disturbances lowered it, and r²SCAN+rVV10 relaxed it to zero stress. This case tried 5 of them, with their atoms relaxed again in VASP.", "check_against_measurements": "This case has no verdict of its own. r²SCAN+rVV10's medians, with zero-point energy, were compared with measurements by marks that were set beforehand. For He, Ne, H₂, O₂, Ar and N₂ in plain, melt-quenched amorphous SiO₂ they're 0.07 eV from silica glass's heats of solution on average, and five bind too strongly. That passes the mark of 0.1 eV, but is 64% of their mean size, so it shows little more than that they're small. SiO₂ of ordinary density that was built by bond switching does the same.", "known_errors": "These are in r²SCAN+rVV10, with percentages of the values' mean size. A case's cells scatter by 0.12 eV (33%) on average, as a standard deviation, so a median of five is itself rough. In cells of 22 films, nearly all of light elements, eight k-points, relaxing at the final settings, or single points in a second code (our DFT code) each moved the value by at most 0.006 eV (under 2%) on average, as did eight copies of the cell with one molecule, in the learned potential. A harder search from another seed found a site more than 0.05 eV lower in 1 of 30 cells, by 0.38 eV (57% of that one).", "film_alone": {"atoms_in_a_cell": {"Si": 28, "B": 6, "P": 4, "O": 75}, "density_g_per_cm3": 2.26, "median_gap_at_Γ_eV": {"r²SCAN+rVV10": 5.76, "rev-vdW-DF2": 5.02, "PBE0-D3(BJ)": 7.77, "r²SCAN": 5.89}}, "definitions": "A cell's energy of solution is that of moving one molecule or atom from the vacuum to the lowest site found in that cell, and is negative where it binds. The gas has to stay whole, with no new covalent bond, though it may bind to a metal's ion, and H₂O, NH₃, HF and H₂ to any cation. The potential relaxed it from dozens of starts in each cell, and r²SCAN+rVV10 from the lowest few of those. A real film also has rare sites that cells so small lack, which could hold the first of a gas more tightly. The gas's vibrations are harmonic, with the film held. One whose force constant is negative or under 0.05 eV/Å² is listed as soft, and is raised to that wherever it's used. The film's strain energy is that of its atoms as they stand, with the gas taken away, minus the relaxed film's. Two of the film's atoms count as bonded up to 0.33 Å beyond their covalent radii's sum, but not a metal to a metal, Si or Ge, nor two cations that only share an edge. A bond is listed as broken or made only if their distance also changes by more than 0.5 Å.", "cells_with_a_value": 5, "median_energy_of_solution_eV": {"r²SCAN+rVV10": -0.16, "rev-vdW-DF2": -0.1, "PBE0-D3(BJ)": -0.08, "r²SCAN": -0.06}, "methods_with_dispersion_agree": {"on_the_sign": true, "spread_eV": 0.08, "as_a_percent_of_r²SCAN+rVV10's": 50}, "r²SCAN+rVV10's_median_with_the_gas's_zero-point_energy_eV": -0.15, "by_cell": {"cell 1": {"energy_above_the_free_gas_eV": {"r²SCAN+rVV10": -0.15, "rev-vdW-DF2": -0.11, "PBE0-D3(BJ)": -0.08, "r²SCAN": -0.06}, "r²SCAN+rVV10": {"zero-point_energy_above_the_free_gas's_eV": 0.01, "gas's_wavenumbers_per_cm": [40, 50, 70], "nearest_contacts_Å": "Ne···O 2.93, Ne···O 2.99, Ne···O 3.16, Ne···O 3.17, Ne···O 3.22, Ne···O 3.29", "gas's_Bader_charge": -0.01, "from_its_centre_to_the_untouched_film's_nearest_atom_Å": 2.92, "film's_largest_move_Å": "O 0.01", "film's_strain_energy_eV": 0.0, "film's_bonds_changed": "none", "film's_atoms_within_4_Å_of_that_centre": "O 1.68 -2.22 -0.92; O -0.85 0.93 2.71; O -2.03 -0.32 -2.40; O 1.38 2.33 -1.64; O 2.17 2.25 0.76; O -3.28 0.10 -0.12; O 1.71 0.59 2.80; O -0.36 -3.46 -0.17; Si 0.32 0.20 3.53; P 1.89 3.11 -0.52; O 2.03 -2.32 2.06; O 0.15 -1.40 3.57; O 3.66 -0.43 -1.20; Si -3.48 -0.30 -1.69; P 1.00 -3.64 -0.92; Si 2.63 1.80 2.25; P -3.73 0.03 1.38; Si 3.32 -2.00 -0.93"}}, "cell 2": {"energy_above_the_free_gas_eV": {"r²SCAN+rVV10": -0.15, "rev-vdW-DF2": -0.1, "PBE0-D3(BJ)": -0.08, "r²SCAN": -0.06}, "r²SCAN+rVV10": {"zero-point_energy_above_the_free_gas's_eV": 0.01, "gas's_wavenumbers_per_cm": ["soft", 40, 70], "nearest_contacts_Å": "Ne···O 3.09, Ne···O 3.10, Ne···O 3.13, Ne···O 3.18, Ne···O 3.26, Ne···O 3.29", "gas's_Bader_charge": -0.01, "from_its_centre_to_the_untouched_film's_nearest_atom_Å": 3.09, "film's_largest_move_Å": "O 0.02", "film's_strain_energy_eV": 0.0, "film's_bonds_changed": "none", "film's_atoms_within_4_Å_of_that_centre": "O -2.68 -0.80 1.33; O -0.84 2.99 0.09; O -1.03 -2.83 0.85; O 1.61 2.52 1.09; O 1.20 2.65 -1.49; O -2.17 1.04 -2.25; O 1.47 -2.57 1.46; Si 0.74 3.24 -0.08; O -0.48 -0.30 -3.58; Si -2.18 -2.25 1.82; O -3.11 1.78 0.74; O 1.44 1.06 3.36; B 2.07 -1.99 2.52; Si 0.33 -3.64 1.11; P -1.37 0.99 -3.46; Si -2.30 3.15 0.73; O -1.41 1.49 3.40; Si -3.75 0.41 1.28"}}, "cell 3": {"energy_above_the_free_gas_eV": {"r²SCAN+rVV10": -0.18, "rev-vdW-DF2": -0.12, "PBE0-D3(BJ)": -0.1, "r²SCAN": -0.08}, "r²SCAN+rVV10": {"zero-point_energy_above_the_free_gas's_eV": 0.01, "gas's_wavenumbers_per_cm": [30, 60, 60], "nearest_contacts_Å": "Ne···O 3.05, Ne···O 3.10, Ne···O 3.12, Ne···O 3.19, Ne···O 3.27, Ne···O 3.28", "gas's_Bader_charge": -0.02, "from_its_centre_to_the_untouched_film's_nearest_atom_Å": 3.05, "film's_largest_move_Å": "O 0.02", "film's_strain_energy_eV": 0.0, "film's_bonds_changed": "none", "film's_atoms_within_4_Å_of_that_centre": "O -0.41 -0.10 3.02; O -0.61 -2.16 -2.14; O -1.69 2.61 -0.28; O 2.16 -2.14 0.96; O 2.67 -0.47 -1.83; O 0.25 2.49 -2.11; O 0.14 2.37 2.29; O -2.28 -1.64 1.95; O -2.75 -0.64 -2.03; O -3.48 -0.06 0.49; Si -0.41 3.37 -0.92; O 0.18 -3.53 -0.02; Si -1.03 -1.58 3.04; O 0.04 -2.64 2.48; Si 1.01 -3.22 1.32; O 0.78 3.65 0.13; Si 0.31 -3.38 -1.62; O 2.64 2.25 1.47; Si 1.32 3.19 1.58; Si -0.04 1.38 3.56; O 3.39 1.60 -0.97; Si -2.06 -1.90 -2.81; Si 3.27 -1.34 1.81; O 3.86 -0.10 0.97; B 3.43 0.65 -1.94"}}, "cell 4": {"energy_above_the_free_gas_eV": {"r²SCAN+rVV10": -0.16, "rev-vdW-DF2": -0.1, "PBE0-D3(BJ)": -0.08, "r²SCAN": -0.07}, "r²SCAN+rVV10": {"zero-point_energy_above_the_free_gas's_eV": 0.01, "gas's_wavenumbers_per_cm": [40, 60, 90], "nearest_contacts_Å": "Ne···O 2.88, Ne···O 3.05, Ne···O 3.13, Ne···O 3.17, Ne···O 3.23, Ne···O 3.28", "gas's_Bader_charge": -0.01, "from_its_centre_to_the_untouched_film's_nearest_atom_Å": 2.86, "film's_largest_move_Å": "O 0.02", "film's_strain_energy_eV": 0.0, "film's_bonds_changed": "none", "film's_atoms_within_4_Å_of_that_centre": "O -1.06 -2.14 1.61; O 2.49 1.72 -0.42; O 0.27 3.12 -0.04; O 1.46 -2.39 -1.47; O 2.61 0.48 1.84; O -2.96 -1.41 -0.08; O -2.52 0.19 -2.13; O -0.84 -2.03 -2.48; O 3.22 -0.80 -0.42; O 0.86 -1.14 3.04; Si 3.30 0.60 0.40; Si 1.77 0.16 3.16; Si 2.78 -2.32 -0.50; Si -2.45 -2.56 0.92; Si 1.84 3.19 -0.47; Si -0.16 -2.37 2.92; P 0.38 -2.82 -2.51; O 2.46 -2.84 1.01; Si -3.52 -0.92 -1.52; O 0.84 1.37 3.63"}}, "cell 5": {"energy_above_the_free_gas_eV": {"r²SCAN+rVV10": -0.17, "rev-vdW-DF2": -0.08, "PBE0-D3(BJ)": -0.06, "r²SCAN": -0.06}, "r²SCAN+rVV10": {"zero-point_energy_above_the_free_gas's_eV": 0.01, "gas's_wavenumbers_per_cm": [60, 60, 110], "nearest_contacts_Å": "Ne···O 2.86, Ne···O 2.97, Ne···O 3.02, Ne···O 3.03, Ne···O 3.04, Ne···O 3.19", "gas's_Bader_charge": -0.02, "from_its_centre_to_the_untouched_film's_nearest_atom_Å": 2.83, "film's_largest_move_Å": "O 0.03", "film's_strain_energy_eV": 0.0, "film's_bonds_changed": "none", "film's_atoms_within_4_Å_of_that_centre": "O -0.95 0.47 -2.65; O -0.62 -1.65 2.39; O 2.60 -1.51 0.25; O -0.47 2.74 -1.20; O -0.05 0.80 2.93; O -1.90 -1.82 -1.81; O -2.91 1.24 -0.75; O 2.48 0.37 2.10; O 3.10 1.09 -0.29; Si 3.22 -0.11 0.78; Si -1.17 -0.34 3.14; O -1.74 -2.88 0.29; B 2.75 1.28 -1.58; Si -0.71 2.04 -2.67; Si -0.71 -3.00 1.54; O 2.47 0.24 -2.41; B -1.58 -2.92 -1.07; O 0.74 -3.30 0.92; O -2.62 0.00 2.52; Si -1.80 -0.84 -3.07; Si 1.53 0.77 3.33; Si 2.30 -2.94 0.95"}}}, "run_times": ["r²SCAN+rVV10 relaxation and vibrations of the free gas, in VASP (1 atoms): 50 s on 16 vCPUs (AMD EPYC).", "single points in r²SCAN+rVV10, then rev-vdW-DF2, then r²SCAN, then PBE0-D3(BJ), in VASP, 16 runs (1 to 114 atoms): 209 to 2,124 s each on 16 vCPUs (AMD EPYC, Intel Xeon).", "r²SCAN+rVV10 relaxation of the film alone, in VASP, 8 runs (113 atoms): 315 to 996 s each on 16 vCPUs (AMD EPYC, Intel Xeon).", "the search for sites and paths with the learned potential PET-MAD-S 1.6, 5 runs (114 atoms): 666 to 2,501 s each on 16 vCPUs (AMD EPYC, Intel Xeon).", "r²SCAN+rVV10 relaxation of the gas at a site, in VASP, 20 runs (114 atoms): 171 to 798 s each on 16 vCPUs (AMD EPYC, Intel Xeon).", "r²SCAN+rVV10 search for the saddle at a top, in VASP, 18 runs (114 atoms): 431 to 1,898 s each on 16 vCPUs (AMD EPYC, Intel Xeon).", "r²SCAN+rVV10 relaxations from both sides of the highest top, in VASP, 5 runs (114 atoms): 1,123 to 2,129 s each on 16 vCPUs (AMD EPYC, Intel Xeon).", "single points in r²SCAN+rVV10, in VASP, 10 runs (113 atoms): 187 to 563 s each on 16 vCPUs (AMD EPYC, Intel Xeon).", "r²SCAN+rVV10 vibrations of the gas in the held film, in VASP, 10 runs (114 atoms): 441 to 814 s each on 16 vCPUs (AMD EPYC, Intel Xeon)."]}